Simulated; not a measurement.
{"series": "surface segregation, as the dopant changes (its sublattice: anion sites; crystal: InAs; face: (110); cover: none)", "what_changes": "the dopant", "about": "These values are gathered from the members' own records, and the series may have further members that aren't given here. A pair of members is compared in the methods that have both. The methods disagree on it if two put it in opposite orders, each by more than any stated margin, and it's otherwise too close to tell if one is within that margin. Signs are counted likewise. A percentage is null where the mean size is within the margin. Agreement between methods doesn't show that they're right.", "quantities": [{"quantity": "the segregation energy from a deep layer to the lowest site in the outermost layer of the atoms that it replaces, with any cover left in place, in eV", "methods_and_checks": ["Plane-wave PAW DFT on slabs in the DFT code, with no zero-point terms. The structures were relaxed with r²SCAN+rVV10, and any other method is a single point on those. This sort of step missed our check against measurements. Against 6 measured segregation enthalpies on Si(001) and Ge(001), r²SCAN+rVV10 was off by 0.29 eV on average (53% of their mean size), and too low in 4. On the same structures the error was 0.30 eV (53%) in HSE06-D3(BJ), 0.26 eV (47%) in rev-vdW-DF2, 0.28 eV (51%) in RPBE. Of 9 differences over 0.3 eV between those cases, r²SCAN+rVV10 had the right sign in 8, and was off by 0.39 eV (72%) on average. The references are all one laboratory's, from growth that may not have reached equilibrium, and no compound was checked. RPBE has no dispersion term, so can put a state that dispersion binds, as it does a large adsorbed molecule, far too high. The methods' agreement is therefore also counted without it. "], "members": [{"member": "Bi", "r²SCAN+rVV10": -0.69, "HSE06-D3(BJ)": -0.63, "rev-vdW-DF2": -0.67, "RPBE": -0.71, "ωB97M-V": -0.66}, {"member": "C", "note": "The program warned of one of its states in HSE06-D3(BJ).", "r²SCAN+rVV10": 0.13, "HSE06-D3(BJ)": -0.16, "rev-vdW-DF2": 0.5, "RPBE": 0.39}, {"member": "N", "r²SCAN+rVV10": 0.09, "HSE06-D3(BJ)": -0.05, "rev-vdW-DF2": 0.18, "RPBE": 0.13, "ωB97M-V": 0.04}, {"member": "O", "note": "On a finer k-mesh, r²SCAN+rVV10 gives -0.6 eV.", "r²SCAN+rVV10": -0.67, "HSE06-D3(BJ)": -0.84, "rev-vdW-DF2": -0.48, "RPBE": -0.51}, {"member": "P", "r²SCAN+rVV10": 0.18, "HSE06-D3(BJ)": 0.16, "rev-vdW-DF2": 0.21, "RPBE": 0.21, "ωB97M-V": 0.17}, {"member": "S", "note": "Its own record lists a doubt. On a finer k-mesh, r²SCAN+rVV10 gives -0.48 eV. The program warned of one of its states in HSE06-D3(BJ).", "r²SCAN+rVV10": -0.62, "HSE06-D3(BJ)": -0.75, "rev-vdW-DF2": -0.32, "RPBE": -0.32}, {"member": "Sb", "r²SCAN+rVV10": -0.33, "HSE06-D3(BJ)": -0.27, "rev-vdW-DF2": -0.32, "RPBE": -0.33, "ωB97M-V": -0.28}, {"member": "Se", "note": "Its own record lists a doubt. On a finer k-mesh, r²SCAN+rVV10 gives -0.52 eV. The program warned of one of its states in HSE06-D3(BJ).", "r²SCAN+rVV10": -0.66, "HSE06-D3(BJ)": -0.76, "rev-vdW-DF2": -0.37, "RPBE": -0.36}, {"member": "Si", "note": "The program warned of one of its states in HSE06-D3(BJ).", "r²SCAN+rVV10": -0.05, "HSE06-D3(BJ)": -0.32, "rev-vdW-DF2": 0.23, "RPBE": 0.22}, {"member": "Te", "note": "Its own record lists a doubt. On a finer k-mesh, r²SCAN+rVV10 gives -0.69 eV. The program warned of one of its states in HSE06-D3(BJ).", "r²SCAN+rVV10": -0.83, "HSE06-D3(BJ)": -0.87, "rev-vdW-DF2": -0.54, "RPBE": -0.55}], "agreement": {"margin": 0.03, "all methods but RPBE": {"on_each_member's_sign": {"agree": 7, "disagree": 3}, "on_each_pair's_order": {"agree": 31, "disagree": 8, "too_close_to_tell": 6}}, "all methods": {"on_each_member's_sign": {"agree": 7, "disagree": 3}, "on_each_pair's_order": {"agree": 30, "disagree": 8, "too_close_to_tell": 7}}, "HSE06-D3(BJ) against r²SCAN+rVV10": {"on_each_member's_sign": {"agree": 8, "disagree": 2}, "on_each_pair's_order": {"agree": 37, "disagree": 3, "too_close_to_tell": 5}, "mean_difference": -0.104, "mean_absolute_difference_as_percent_of_the_mean_size": 30.1, "mean_absolute_difference_in_changes_between_members_as_percent_of_their_mean_size": 31.5}, "rev-vdW-DF2 against r²SCAN+rVV10": {"on_each_member's_sign": {"agree": 9, "disagree": 1}, "on_each_pair's_order": {"agree": 36, "disagree": 3, "too_close_to_tell": 6}, "mean_difference": 0.187, "mean_absolute_difference_as_percent_of_the_mean_size": 44.0, "mean_absolute_difference_in_changes_between_members_as_percent_of_their_mean_size": 34.7}, "ωB97M-V against r²SCAN+rVV10": {"on_each_member's_sign": {"agree": 4, "disagree": 0}, "on_each_pair's_order": {"agree": 6, "disagree": 0}, "mean_difference": 0.005, "mean_absolute_difference_as_percent_of_the_mean_size": 10.9, "mean_absolute_difference_in_changes_between_members_as_percent_of_their_mean_size": 11.2}, "RPBE against r²SCAN+rVV10": {"on_each_member's_sign": {"agree": 9, "disagree": 1}, "on_each_pair's_order": {"agree": 36, "disagree": 3, "too_close_to_tell": 6}, "mean_difference": 0.162, "mean_absolute_difference_as_percent_of_the_mean_size": 39.1, "mean_absolute_difference_in_changes_between_members_as_percent_of_their_mean_size": 33.8}}}, {"quantity": "the segregation energy from a deep layer to the lowest site in the second outermost layer of the atoms that it replaces, with any cover left in place, in eV", "methods_and_checks": ["Plane-wave PAW DFT on slabs in the DFT code, with no zero-point terms. The structures were relaxed with r²SCAN+rVV10, and any other method is a single point on those. This sort of step missed our check against measurements. Against 6 measured segregation enthalpies on Si(001) and Ge(001), r²SCAN+rVV10 was off by 0.29 eV on average (53% of their mean size), and too low in 4. On the same structures the error was 0.30 eV (53%) in HSE06-D3(BJ), 0.26 eV (47%) in rev-vdW-DF2, 0.28 eV (51%) in RPBE. Of 9 differences over 0.3 eV between those cases, r²SCAN+rVV10 had the right sign in 8, and was off by 0.39 eV (72%) on average. The references are all one laboratory's, from growth that may not have reached equilibrium, and no compound was checked. RPBE has no dispersion term, so can put a state that dispersion binds, as it does a large adsorbed molecule, far too high. The methods' agreement is therefore also counted without it. "], "members": [{"member": "Bi", "r²SCAN+rVV10": -0.1, "HSE06-D3(BJ)": -0.07, "rev-vdW-DF2": -0.11, "RPBE": -0.1, "ωB97M-V": -0.07}, {"member": "C", "note": "The program warned of one of its states in HSE06-D3(BJ).", "r²SCAN+rVV10": -0.05, "HSE06-D3(BJ)": -0.08, "rev-vdW-DF2": 0.0, "RPBE": -0.02}, {"member": "N", "r²SCAN+rVV10": -0.2, "HSE06-D3(BJ)": -0.23, "rev-vdW-DF2": -0.16, "RPBE": -0.19, "ωB97M-V": -0.24}, {"member": "O", "r²SCAN+rVV10": -0.21, "HSE06-D3(BJ)": -0.25, "rev-vdW-DF2": -0.18, "RPBE": -0.19}, {"member": "P", "r²SCAN+rVV10": 0.0, "HSE06-D3(BJ)": -0.01, "rev-vdW-DF2": 0.01, "RPBE": 0.0, "ωB97M-V": 0.0}, {"member": "S", "note": "Its own record lists a doubt. On a finer k-mesh, r²SCAN+rVV10 gives -0.1 eV. The program warned of one of its states in HSE06-D3(BJ).", "r²SCAN+rVV10": -0.24, "HSE06-D3(BJ)": -0.28, "rev-vdW-DF2": -0.04, "RPBE": -0.07}, {"member": "Sb", "r²SCAN+rVV10": -0.05, "HSE06-D3(BJ)": -0.03, "rev-vdW-DF2": -0.05, "RPBE": -0.05, "ωB97M-V": -0.03}, {"member": "Se", "note": "Its own record lists a doubt. On a finer k-mesh, r²SCAN+rVV10 gives -0.08 eV. The program warned of one of its states in HSE06-D3(BJ).", "r²SCAN+rVV10": -0.22, "HSE06-D3(BJ)": -0.26, "rev-vdW-DF2": -0.02, "RPBE": -0.05}, {"member": "Si", "note": "The program warned of one of its states in HSE06-D3(BJ).", "r²SCAN+rVV10": -0.04, "HSE06-D3(BJ)": -0.08, "rev-vdW-DF2": 0.01, "RPBE": 0.02}, {"member": "Te", "note": "Its own record lists a doubt. On a finer k-mesh, r²SCAN+rVV10 gives -0.11 eV. The program warned of one of its states in HSE06-D3(BJ).", "r²SCAN+rVV10": -0.25, "HSE06-D3(BJ)": -0.27, "rev-vdW-DF2": -0.05, "RPBE": -0.09}], "agreement": {"margin": 0.03, "all methods but RPBE": {"on_each_member's_sign": {"agree": 5, "disagree": 0, "too_close_to_tell": 5}, "on_each_pair's_order": {"agree": 18, "disagree": 8, "too_close_to_tell": 19}}, "all methods": {"on_each_member's_sign": {"agree": 5, "disagree": 0, "too_close_to_tell": 5}, "on_each_pair's_order": {"agree": 18, "disagree": 8, "too_close_to_tell": 19}}, "HSE06-D3(BJ) against r²SCAN+rVV10": {"on_each_member's_sign": {"agree": 8, "disagree": 0, "too_close_to_tell": 2}, "on_each_pair's_order": {"agree": 31, "disagree": 0, "too_close_to_tell": 14}, "mean_difference": -0.02, "mean_absolute_difference_as_percent_of_the_mean_size": 22.1, "mean_absolute_difference_in_changes_between_members_as_percent_of_their_mean_size": 24.8}, "rev-vdW-DF2 against r²SCAN+rVV10": {"on_each_member's_sign": {"agree": 6, "disagree": 0, "too_close_to_tell": 4}, "on_each_pair's_order": {"agree": 21, "disagree": 6, "too_close_to_tell": 18}, "mean_difference": 0.077, "mean_absolute_difference_as_percent_of_the_mean_size": 58.1, "mean_absolute_difference_in_changes_between_members_as_percent_of_their_mean_size": 84.8}, "ωB97M-V against r²SCAN+rVV10": {"on_each_member's_sign": {"agree": 2, "disagree": 0, "too_close_to_tell": 2}, "on_each_pair's_order": {"agree": 5, "disagree": 0, "too_close_to_tell": 1}, "mean_difference": 0.0025, "mean_absolute_difference_as_percent_of_the_mean_size": 25.7, "mean_absolute_difference_in_changes_between_members_as_percent_of_their_mean_size": 35.4}, "RPBE against r²SCAN+rVV10": {"on_each_member's_sign": {"agree": 7, "disagree": 0, "too_close_to_tell": 3}, "on_each_pair's_order": {"agree": 24, "disagree": 4, "too_close_to_tell": 17}, "mean_difference": 0.062, "mean_absolute_difference_as_percent_of_the_mean_size": 45.6, "mean_absolute_difference_in_changes_between_members_as_percent_of_their_mean_size": 72.4}}}]}